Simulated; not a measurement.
{"formula": "SiO2", "space_group": "R-3", "property": "lattice thermal conductivity", "of": {"temperature_K": 300}, "method": {"name": "the phonons' Boltzmann equation with three-phonon, four-phonon and isotope scattering, and wave-like tunnelling between branches, on forces from r²SCAN", "program": "The DFT code, phono3py 4.13 and FourPhonon 1.3, with our own scripts for the force constants", "known_error": "In our tests near 300 K, some in PBEsol, crystals that were too anharmonic for this method or had imaginary modes came out at 0.3 to 4 times the measured value."}, "notes": ["An element's sites are numbered in the order in which the structure lists them.", "Wavevectors q are in the reciprocal axes of the conventional cell.", "The remaining notes are on the crystal's structure and ground state.", "The gap in r²SCAN is typically 20 to 30% too narrow, by our tests."], "caution": "Some of these results are doubtful; see the notes after them.", "structure": {"cell": {"a": 12.51, "c": 7.118}, "sites": [["Si", "18f", 0.0186, 0.2512, 0.036], ["O", "18f", 0.022, 0.7268, 0.7597], ["O", "18f", 0.0946, 0.8673, 0.0637]], "relaxed_in": "r²SCAN", "starting_structure": "a calculated one from the Materials Project"}, "values": {"conductivity_W_per_m_K": null}, "ground_state": {"method": "r²SCAN", "program": "dft", "energy_above_hull_meV_per_atom": 16, "magnetic_order": "none"}, "notes_on_the_results": {"notes": ["The conductivity isn't settled, since the calculation gives its phonons a mean width of 8.6% of their frequencies, which is too wide for the method, whose limit is 8%. That width may be the method's error, since the crystal has stiff bonds, with phonons up to 1235 cm⁻¹, and where such bonds swing, as in a molecular ion, this method can overstate four-phonon scattering. Without four-phonon scattering, whose calculated rates are unsure once they are so high, the mean width would be 4.5%. The fitted force constants give no imaginary phonon.", "The solution itself came to 1.58 W/(m K), as a mean over directions. That and the figures below may be far off, and count as no values. In our tests, crystals that were too anharmonic mostly came out at 0.4 to 0.9 times their measured conductivities, but CuI at 4 times. The force constants were fitted to the forces in 78 randomly displaced supercells, with Born charges found by perturbation theory with r²SCAN.", "By direction, the solution came to 1.82 W/(m K) in the plane of a and b, and 1.10 along c.", "The heat capacity is 1.37 MJ/(m³ K). In displacements as large as classical thermal motion's, the cubic forces are 13% of the harmonic ones. The strongest bonds set that figure, which says little of a loosely held atom. Over all the modes, most of which carry little heat, the phonons' widths are on average 8.6% of their frequencies, and would be 4.5% without four-phonon scattering. Four-phonon collisions make 27% of the scattering of those that carry the heat.", "Half of the heat is carried by phonons below 235 cm⁻¹, and nine tenths below 603, in a spectrum that reaches 1235 and whose widest gap runs from 843 to 1077. Half is carried by free paths of over 1.6 nm, in modes that hold 13% of the heat capacity. Half is carried by phonons that are faster than 3.0 km/s, and half by those that live longer than 0.60 ps. These medians follow whichever modes still carry the heat, so more scattering can raise them.", "By frequency, in steps of 100 cm⁻¹ from zero, the shares of the heat are 18, 26, 20, 13, 4, 9 and 7%, with 3% above 700. By branch, counted from the lowest at each wavevector, the first 6 carry 4, 5, 5, 4, 2 and 4%, and the other 48 together 76%.", "These are the 8 modes with the largest shares of the heat on this mesh of 525 wavevectors, each with its number of equivalent wavevectors, its frequency, speed and lifetime, and their joint share: branch 1 at q = (1/5, 0, 0), ×6, 15 cm⁻¹, 3.5 km/s, 3.0 ps, 0.9%; branch 3 at q = (1/5, 0, 0), ×6, 36 cm⁻¹, 5.6 km/s, 0.85 ps, 0.7%; branch 2 at q = (1/5, 0, 0), ×6, 21 cm⁻¹, 3.6 km/s, 1.8 ps, 0.6%; branch 1 at q = (0, 1/5, 1/7), ×6, 21 cm⁻¹, 4.5 km/s, 1.0 ps, 0.5%; branch 3 at q = (1/5, 0, 1/7), ×6, 40 cm⁻¹, 5.8 km/s, 0.58 ps, 0.5%; branch 3 at q = (0, 1/5, 1/7), ×6, 40 cm⁻¹, 5.5 km/s, 0.55 ps, 0.4%; branch 8 at q = (1/5, 2/5, 0), ×6, 140 cm⁻¹, 6.0 km/s, 0.68 ps, 0.4%; branch 7 at q = (0, 2/5, 1/7), ×6, 112 cm⁻¹, 5.0 km/s, 0.96 ps, 0.4%. The modes nearest Γ also stand for the longer waves that the mesh misses, so their shares, and those of the lowest frequencies, depend on the mesh. The four-phonon rates are sampled at random, so the lifetime and share of a mode that is scattered mostly that way can be far off.", "It would be 41% higher without four-phonon scattering, the same with one isotope of each element, and 1% higher by relaxation times. Tunnelling between modes gives 38% of it, or 0.59 W/(m K), which is left out of the shares of the heat above. In grains of 100 nm, whose walls scatter every phonon, it is 1.56 W/(m K), or 99% as much. That includes 0.59 W/(m K) of tunnelling, which was calculated again with the walls' scattering added to the modes' widths. Of the heat in those grains, tunnelling aside, half is carried below 236 cm⁻¹ and nine tenths below 604, and the lowest three branches carry 14%. With tunnelling, the conductivity within such a grain is 1.80 W/(m K) along a, 1.80 along b and 1.09 along c. Tunnelling isn't calculated again for the mean values without four-phonon scattering and with one isotope of each element, but is held at 0.59 W/(m K).", "By the fitted force constants, the lowest optical mode at Γ is 58 cm⁻¹, with 73% of its kinetic energy on O (57% on O2 and 17% on O1) and 27% on Si; and the lowest mode of the waves that double the cell, at q = (1/2, 0, 1/2), is 35 cm⁻¹, with 74% of its kinetic energy on O (52% on O2 and 22% on O1) and 26% on Si. Under 40 cm⁻¹ the fit can be off by tens of cm⁻¹, and can hide a weak instability. A mode can be low because its atoms are heavy, so these shares needn't show which atom is held most loosely.", "At 300 K its phonons are strongly damped. Heat then also shifts their frequencies, which is left out, and can change the value by a third or more. The widths and the four-phonon share may be too high, and the conductivity too low, since the crystal has stiff bonds, with phonons up to 1235 cm⁻¹, and where such bonds swing, as in a molecular ion, this method can overstate four-phonon scattering.", "A separate calculation of its harmonic spectrum, by frozen waves, found no imaginary mode at its own wavevectors.", "The remaining notes are on the crystal's structure and ground state.", "The crystal lies 16 meV per atom above another structure of this formula, a measured one (COD 9005017) in space group P3_221."]}, "run_times": {"this_property": ["Drawing of randomly displaced supercells: 2 s on 4 vCPUs (AMD EPYC).", "r²SCAN single point, 50 runs: from 5 s (90 atoms, 2 k-points) to 23 s (90 atoms, 2×2×2 k-mesh) on 16 vCPUs (AMD EPYC), summing to 7.5 min.", "r²SCAN single point, 32 runs: from 13 s (54 atoms, 2 k-points) to 23 s (54 atoms, 4 k-points) on 4 vCPUs (AMD EPYC), summing to 9.2 min.", "r²SCAN DFPT permittivity and Born charges with their ground state (18 atoms, 28 k-points, further k-points of its own for the field's response): 14 s on 16 vCPUs (AMD EPYC).", "phono3py and FourPhonon, phonon Boltzmann transport with three-phonon scattering and randomly sampled four-phonon processes, after a fit of force constants to given forces (18 atoms, 525 three-phonon q-points): 7.2 min on 16 vCPUs (Intel Xeon).", "Together these used 4.6 vCPU-hours."]}}